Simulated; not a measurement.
{"formula": "La3NiPd", "space_group": "C2/m", "property": "surface energy and work function", "of": {"face": "(0 0 1)", "termination": "Pd, with La at 0.89 Å beneath it as cut"}, "method": {"name": "r²SCAN on a slab", "program": "dft", "known_error": "In our r²SCAN tests on four faces of Fe and Ni, work functions were 0.25 to 1.0 eV too low, and Fe's mean surface energy matched measurement; other magnets' are untested."}, "notes": ["The slab was started in the crystal's magnetic order, and no other was tried at the face.", "The surface stress is rough: in our test on one face of a metal, it went from 0.8 to 1.9 N/m with the mesh and the thickness.", "The cut breaks 18.4 La–Pd (2.98 to 3.85 Å), 15.4 La–La (3.67 to 4.03 Å) and 3.1 Pd–Pd (3.14 Å) bonds per nm², for the two new faces together.", "The slab is bare and stoichiometric. A learned potential (PET-OMat) chose its cut and starting positions, from which r²SCAN relaxed it. A reconstruction may have been missed, and no other thickness was tried."], "caution": "The crystal's structure or ground state is in some doubt; see the notes after the results.", "structure": {"cell": {"a": 16.105, "b": 4.044, "c": 8.452, "beta": 96.77}, "sites": [["La", "4i", 0.0527, 0, 0.3188], ["La", "4i", 0.2308, 0, 0.6968], ["La", "4i", 0.3939, 0, 0.0411], ["Ni", "4i", 0.214, 0, 0.0688], ["Pd", "4i", 0.4061, 0, 0.4246]], "relaxed_in": "r²SCAN", "starting_structure": "a calculated one from the Alexandria database", "slab": {"atoms": 20, "thickness_A": 16.8, "surface_cell": {"a": 4.04, "b": 8.3, "gamma": 104.1}}}, "values": {"surface_energy_J_per_m2": 0.85, "work_function_eV": 3.23, "tensile_surface_stress_averaged_over_directions_N_per_m": 0.3, "outer_atoms_move_out_from_slab_middle_A": {"Pd": -0.46}}, "ground_state": {"method": "r²SCAN", "program": "dft", "energy_above_hull_meV_per_atom": 29, "magnetic_order": "ferromagnetic", "kind_of_order_is_decided_in_this_method": false}, "notes_on_the_results": {"notes": ["Another cut of this face gives 0.79 J/m², as the mean of its two sides.", "The remaining notes are on the crystal's structure and ground state.", "The magnetic order is undecided, since a rougher run with opposed spins, which are slight within the atomic spheres, ended near or below parallel spins and wasn't followed up. DFT often gives a metal weak moments that the real one lacks, so this one's may not be real."]}, "run_times": {"this_property": ["The learned potential PET-OMat, first guess at the structure, which DFT may not use (10 atoms): 9 s on 4 vCPUs (AMD EPYC).", "The learned potential PET-OMat, screening and relaxations of candidate slabs, 3 runs (at most 96 atoms): from 40 s (1 face) to 4.6 min (14 faces) on 16 vCPUs (AMD EPYC), summing to 6.0 min.", "r²SCAN relaxation in a fixed cell, 4 runs (20 atoms, spin-polarised, cell with vacuum): from 1.9 min (45 k-points, 5 steps) to 16 min (45 k-points, 9 steps) on 16 vCPUs, summing to 26 min.", "r²SCAN single point, 7 runs (spin-polarised): from 93 s to 7.2 min (both of those: 20 atoms, 98 k-points, cell with vacuum) on 16 vCPUs, summing to 27 min.", "Together these used 15 vCPU-hours.", "These runs were for 4 cuts of its faces together."]}}